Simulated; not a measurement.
{"formula": "KSi2P3", "space_group": "C2/c", "property": "point defect", "of": {"defect": "interstitial H"}, "method": {"name": "DD-RSH-CAM supercell at one k-point, with the atoms held where r²SCAN left them after a search in PBEsol, and corrected for its size", "program": "VASP 6.6.1, with our DFT code for the band gap and the permittivities, and pydefect 0.10.1 for the correction", "known_error": "Hydrogen's levels were 0.13 eV from measured ones on average in eight semiconductors."}, "notes": ["Charges from +1 to −1 were calculated, in a supercell of 96 atoms whose images lie 10.2 Å apart. There, at one mean-value k-point, away from Γ, VASP relaxed eleven defect structures with PBEsol, and then, with r²SCAN, the best at each charge that the defect held. A relaxation stops, often at its first step in the second functional, once it is predicted to gain under 4 meV more in the first or 8 meV in the second, and that gain is counted. One that runs out of steps may have up to 50 meV left. The size correction (after Kumagai and Oba) uses a static permittivity of 8.9 to 11.3 by axis.", "VASP then ran DD-RSH-CAM on four of the defect's structures and on the perfect cell, with the atoms held. Those are the states that were stable in r²SCAN or might become so, and the hybrid hasn't tested any other charge. The valence-band top is the perfect cell's highest level, moved by r²SCAN's step from its k-point to the true top, and the gap of 1.9 eV is DD-RSH-CAM's by our DFT code. DD-RSH-CAM's share of exact exchange falls from 100% at short range to 14% at long range, which is the inverse of the crystal's electronic permittivity, and is half way between at 0.4 Å.", "Only its likeliest places were calculated, so a lower one may have been missed. Only the nearest neighbours are listed, so longer bonds may be left out.", "The remaining notes are on the crystal's structure and ground state.", "The gap in r²SCAN is typically 20 to 30% too narrow, by our tests."], "caution": "Some of these results are doubtful; see the notes after them.", "structure": {"cell": {"a": 10.17, "b": 10.169, "c": 21.15, "beta": 96.91}, "sites": [["K", "8f", 0.0791, 0.1877, 0.0678], ["K", "8f", 0.1703, 0.4371, 0.432], ["Si", "4e", 0, 0.0605, 0.25], ["Si", "4e", 0, 0.5643, 0.25], ["Si", "8f", 0.0311, 0.1876, 0.874], ["Si", "8f", 0.2191, 0.4376, 0.6265], ["Si", "8f", 0.2481, 0.1876, 0.75], ["P", "8f", 0.0786, 0.3129, 0.5637], ["P", "8f", 0.1019, 0.4306, 0.185], ["P", "8f", 0.1155, 0.0554, 0.6838], ["P", "8f", 0.1345, 0.1942, 0.3151], ["P", "8f", 0.1487, 0.3197, 0.8162], ["P", "8f", 0.1719, 0.0624, 0.9364]], "relaxed_in": "r²SCAN", "starting_structure": "a measured one from the Crystallography Open Database"}, "values": {"host_band_gap_eV": 1.9, "stable_charges": [1, 0], "transition_levels": [{"charges": "+1/0", "above_valence_band_eV": null, "below_conduction_band_eV": null}]}, "ground_state": {"method": "r²SCAN", "program": "our DFT code", "energy_above_hull_meV_per_atom": 0, "magnetic_order": "none"}, "notes_on_the_results": {"notes": ["A carrier is widely spread in the hybrid. In so small a cell its exchange with itself and the size correction then make its level too deep, so that isn't settled.", "As the Fermi level rises through the gap, the defect's charge goes from +1 to 0. (+1/0) isn't settled, and came out 1.86 eV above the valence-band top and 0.04 eV below the conduction-band bottom. No negative state was found to be stable in the gap (though the crossing (0/−1) lies only 0.07 eV inside the conduction band).", "Counting from the valence-band top, the study from r²SCAN's energies, in HSE06's gap of 1.7 eV, has (+1/0) shallow, about 0.043 eV from the conduction-band bottom by a hydrogen-like model.", "At a charge of +1, it has 1 P at 1.40 Å. At a charge of 0, with one unpaired electron, it has 1 P at 1.45 Å.", "At a charge of 0 a carrier has a wide orbital, which in so small a cell gains up to 0.20 eV too much by exchange with itself, so it may be bound that much less."]}, "run_times": {"this_property": ["Our DFT code, r²SCAN DFPT permittivity and Born charges with their ground state (48 atoms, 24 k-points, further k-points of its own for the field's response): 2.4 min on 16 vCPUs (AMD EPYC).", "Our DFT code, RPA@r²SCAN dielectric matrix at one q-point with its ground state (48 atoms, 2 k-points, 4,529 empty bands, 100 eV screening cutoff): 10 min on 16 vCPUs (AMD EPYC).", "Our DFT code, DD-RSH-CAM single point (48 atoms, 9 k-points): 2.7 min on 32 vCPUs (AMD EPYC).", "Our DFT code, DD-RSH-CAM's screened stand-in single point with band energies (48 atoms, 9 k-points, bands at 1 k-point): 3.4 min on 32 vCPUs (Intel Xeon).", "Our DFT code, r²SCAN single point (48 atoms, 15 k-points): 9 s on 16 vCPUs (AMD EPYC).", "Our DFT code, HSE06 single point with band energies (48 atoms, 9 k-points, bands at 1 k-point): 3.2 min on 32 vCPUs (Intel Xeon).", "Our DFT code, r²SCAN single point with band energies (48 atoms, 18 k-points, bands at 4 k-points): 28 s on 4 vCPUs (Intel Xeon 6975P-C).", "Our DFT code, r²SCAN DFPT Γ-point phonons, permittivity and Born charges with their ground state (48 atoms, 24 k-points, further k-points of its own for the field's response): 5.1 min on 16 vCPUs (AMD EPYC).", "pydefect, finite-size charge corrections, 13 runs: 2 to 3 s each on 4 vCPUs, summing to 28 s.", "Its runs, timed or not, include those on the perfect crystal, and the semilocal search for the defect's structures."]}}